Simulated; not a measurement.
{"formula": "Zr2Ru5InB2", "space_group": "P4/mbm", "property": "Bader charges", "method": {"name": "r²SCAN, with Bader's analysis of the density", "program": "our DFT code", "known_error": "In our tests on over 100 crystals, our DFT code's and VASP's mean charges of an element differed by 0.01 e in the median, and by about 0.3 e at most, in perchlorates, where our DFT code's match a calculation with all the electrons."}, "notes": ["Sites are numbered by element in the order of the structure's list, and are given only where an element's atoms differ by 0.05 e or more.", "A Bader charge is not an oxidation state: in a salt it's usually smaller, and in an alloy it also counts how the atoms share the space.", "Our own script averages the atoms' charges, and gives any maximum of the density on a bond between two like atoms of a non-metal or metalloid to those atoms.", "Electrons between the atoms, as in an electride, count as an atom's unless the density has a maximum there."], "structure": {"cell": {"a": 9.485, "c": 3.106}, "sites": [["Zr", "4g", 0.1753, 0.6753, 0], ["Ru", "2c", 0, 0.5, 0.5], ["Ru", "8j", 0.0718, 0.223, 0.5], ["In", "2a", 0, 0, 0], ["B", "4g", 0.3776, 0.8776, 0]], "relaxed_in": "r²SCAN", "starting_structure": "a calculated one from the Alexandria database"}, "values": {"mean_charges_e": {"Zr": 1.71, "Ru": -0.62, "In": 0.32, "B": -0.32}, "charges_of_unlike_sites_e": {"Ru1": -0.48, "Ru2": -0.65}, "mean_basin_volumes_Å3": {"Zr": 12.7, "Ru": 16.7, "In": 15.3, "B": 7.8}}, "ground_state": {"method": "r²SCAN", "program": "our DFT code", "energy_above_hull_meV_per_atom": 0, "magnetic_order": "none"}, "run_times": {"this_property": ["Our DFT code, r²SCAN single point with Bader charges (20 atoms, 324 k-points): 15 s on 16 vCPUs (AMD EPYC)."]}}